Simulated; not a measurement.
{"formula": "(C4H6O2N2)(C2H2O4)·2H2O", "space_group": "P-1", "property": "relaxed structure and formation energy", "method": {"name": "r²SCAN+rVV10", "program": "dft", "known_error": "On molecular and organic crystals with hydrogen in our tests, none with a Hubbard U, it put 14 formation energies 0.1 eV per atom below their measured enthalpies, and made volumes 5% too small, on average. Its competing phases and elements may have used any of our builds. Put on one zero, their energies agreed within 0.13 meV per atom in nine of ten, but about one magnetic run in fifty ended in another state."}, "notes": ["The hull is built from a list of measured and predicted phases of these elements, in the same method. Most of those were relaxed by a learned potential and then loosely by DFT, which in a few left the potential's cell as it was.", "The formation energy leaves out zero-point energy, which matters with so much hydrogen, and in our tests those of compounds rich in N–H bonds lay 0.06 to 0.19 eV per atom below their measured enthalpies.", "The cohesive energy is relative to free atoms, and not to free molecules.", "An organic compound can lie far above the hull and still keep, since its bonds change only over high barriers.", "A label such as C1 counts that element's sites, in the structure's order.", "The formation energy is relative to graphite, H₂ molecules, O₂ molecules and N₂ molecules.", "In a crystal of molecules, the gap in r²SCAN+rVV10 was typically 35 to 45% narrower than by G₀W₀ in our tests."], "values": {"formation_energy_eV_per_atom": -0.758, "energy_above_hull_meV_per_atom": 120, "cohesive_energy_eV_per_atom": 4.57, "band_gap_eV": 4.06, "gap_is_direct": false, "least_direct_gap_eV": 4.1, "density_g_per_cm3": 1.67, "volume_Å3_per_atom": 8.52, "magnetic_order": "none", "dimensions_of_bonding": 0, "is_polar": false, "nearest_neighbours_Å": {"H–O": 0.98, "H–N": 1.03, "C–H": 1.09, "C–O": 1.22}, "neighbours": {"C1": "2 H at 1.09 Å (107° apart), 1 N at 1.44 Å and 1 C at 1.50 Å (N–C–C 115°)", "C2": "1 O at 1.25 Å, 1 N at 1.32 Å (O–C–N 122°) and 1 C at 1.50 Å", "C3": "2 O at 1.22 and 1.30 Å (126° apart) and 1 C at 1.54 Å", "H1": "1 O at 1.05 Å, facing 1 O at 1.43 Å (O–H···O 169°)", "H2 and H4": "1 C at 1.09 Å", "H3": "1 O at 0.98 Å, facing 1 O at 1.69 Å (O–H···O 168°)", "H5": "1 O at 0.98 Å, facing 1 O at 1.81 Å (O–H···O 166°)", "H6": "1 N at 1.03 Å, facing 1 O at 1.82 Å (N–H···O 174°)", "O1": "2 H at 0.98 Å (108° apart)", "O2": "1 H at 1.05 Å and 1 C at 1.30 Å", "O3 and O4": "1 C at 1.22 to 1.25 Å", "N": "1 H at 1.03 Å and 2 C at 1.32 and 1.44 Å (C–N–C 126°)"}, "lowest_mixture_of_other_formulas": [{"formula": "NH4HCO3", "space_group": "Pccn", "share_of_atoms": 0.714, "formation_energy_eV_per_atom": -0.965, "structure_is_from": "the Materials Project"}, {"formula": "C", "share_of_atoms": 0.125}, {"formula": "H2O", "space_group": "R-3", "share_of_atoms": 0.107, "formation_energy_eV_per_atom": -1.067, "structure_is_from": "the Materials Project"}, {"formula": "CO2", "space_group": "Pa-3", "share_of_atoms": 0.054, "formation_energy_eV_per_atom": -1.384, "structure_is_from": "the Materials Project"}], "energy_above_that_mixture_meV_per_atom": 120}, "measured": ["Measured at 120 K: a = 6.149 Å, b = 6.198 Å, c = 7.364 Å, α = 83.49°, β = 82.58° and γ = 65.07° (Sarangarajan et al., Acta Crystallographica C, 2005; COD 2014741). The relaxed volume is 5.3% smaller. In the measured cell, the relaxed fractional coordinates put every atom but H within 0.05 Å of its measured place, and every H within 0.25 Å. A measured place of H is often rough, above all where it was found with X-rays, which hardly see H and put it too near the atom that it is bonded to.", "Measured: volume 8.99 Å³/atom (120 K, diffraction)."], "structure": {"cell": {"a": 6.094, "b": 6.064, "c": 7.18, "alpha": 84.91, "beta": 82.35, "gamma": 65.17}, "sites": [["C", "2i", 0.1015, 0.2847, 0.1217], ["C", "2i", 0.1563, 0.6136, 0.9234], ["C", "2i", 0.3982, 0.5999, 0.4486], ["H", "2i", 0.0645, 0.6852, 0.3897], ["H", "2i", 0.099, 0.2802, 0.2745], ["H", "2i", 0.1908, -0.0021, 0.7445], ["H", "2i", 0.1879, 0.0957, 0.0788], ["H", "2i", 0.2944, 0.1893, 0.6563], ["H", "2i", 0.4146, 0.3608, 0.067], ["O", "2i", 0.1454, 0.1693, 0.7043], ["O", "2i", 0.2081, 0.5525, 0.4578], ["O", "2i", 0.288, 0.7194, 0.854], ["O", "2i", 0.4206, 0.7776, 0.3707], ["N", "2i", 0.2397, 0.417, 0.0338]], "relaxed_in": "r²SCAN+rVV10", "before_relaxation": {"source": "a measured one from the Crystallography Open Database", "space_group": "P-1", "cell": {"a": 6.149, "b": 6.198, "c": 7.364, "alpha": 83.49, "beta": 82.58, "gamma": 65.07}, "sites": [["C", "2i", 0.1007, 0.2865, 0.1221], ["C", "2i", 0.1554, 0.6136, 0.9261], ["C", "2i", 0.3987, 0.5985, 0.4478], ["H", "2i", 0.0995, 0.6653, 0.4072], ["H", "2i", 0.1, 0.283, 0.2569], ["H", "2i", 0.1829, 0.0123, 0.7432], ["H", "2i", 0.1836, 0.1199, 0.086], ["H", "2i", 0.2691, 0.1946, 0.6653], ["H", "2i", 0.3892, 0.3634, 0.059], ["O", "2i", 0.1464, 0.1672, 0.7043], ["O", "2i", 0.2106, 0.5514, 0.4582], ["O", "2i", 0.2841, 0.7193, 0.8591], ["O", "2i", 0.4205, 0.772, 0.3698], ["N", "2i", 0.2376, 0.4185, 0.0359]]}}, "notes_on_the_results": {"notes": ["DFT reaches this structure both by itself and after a learned potential has taken the relaxation's first steps. No distortion of lower symmetry was looked for, except any that an order of spins or orbitals brings, so the crystal may be unstable against one.", "Its volume ends 5% smaller than in the measured structure from which it began. The calculation leaves out thermal and zero-point expansion.", "The strongest bonds, judged by their lengths, form separate C₄H₆O₂N₂, C₂H₂O₄ and H₂O groups, and the shortest contact between those is H–O at 1.43 Å. Between atoms other than H it is O–O at 2.47 Å.", "Another structure of this formula, a measured one (COD 2102809) in space group P2_1/c, made of separate C₆H₁₂O₈N₂ molecules, lies 11 meV per atom below the crystal. That structure has a formation energy of −0.769 eV per atom and 9.0 Å³ per atom, and is listed with 56 atoms in its primitive cell. On its own mesh of k-points, that structure's gap is 4.2 eV in r²SCAN+rVV10.", "The relaxed crystal is itself among the listed phases, and the Materials Project or the COD lists a sample in its space group.", "No moments survive from a start with parallel spins.", "The band gap is indirect, from the zone-boundary point k = (0.5, 0.5, 0.5) to the zone-boundary point k = (0, 0.5, 0). The least direct gap lies at the zone-boundary point k = (0.5, 0.5, 0.5). Here k is in the reciprocal axes of the conventional cell."]}, "run_times": {"relaxation_and_ground_state": ["The learned potential PET-MAD, first guess at the structure, which DFT may not use (28 atoms): 16 s on 4 vCPUs (Intel Xeon).", "r²SCAN+rVV10 single point, 2 runs (28 atoms, 48 k-points, spin-polarised): 9 s each on 16 vCPUs (AMD EPYC).", "r²SCAN+rVV10 relaxation, 5 runs (28 atoms): from 7 s (48 k-points, 2 steps) to 18 s (48 k-points, 14 steps) on 16 vCPUs (AMD EPYC), summing to 65 s.", "r²SCAN+rVV10 single point with band energies, 3 runs (28 atoms, 48 k-points): from 6 s (bands at 15 k-points) to 11 s (bands at 175 k-points) on 16 vCPUs (AMD EPYC), summing to 24 s.", "Together these used 30 vCPU-minutes."]}}